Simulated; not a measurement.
{"formula": "Ag2HgSnS4", "space_group": "Pmn2_1", "property": "surface energy and band edges", "of": {"face": "(0 1 0)", "termination": "Ag2S2, with S at 1.11 Å beneath it as cut"}, "method": {"name": "r²SCAN+rVV10 on a slab, with HSE06 for the band edges that are marked so", "program": "dft", "known_error": "In our tests on ten faces, ionisation energies were on average 0.4 eV off in HSE06 and 0.8 in r²SCAN, and up to 1.1 and 1.7 too low (MgO), and seven faces' affinities 0.3 and 0.4 eV off on average, and up to 0.9 and 1.2; the surface energy is untested."}, "notes": ["The cut breaks 7.4 Ag–S (2.54 Å) bonds per nm², for the two new faces together.", "The slab is bare and stoichiometric. A learned potential (PET-OMat) chose its cut and starting positions, from which r²SCAN+rVV10 relaxed it, with its middle held. A reconstruction may have been missed.", "The values leave out spin–orbit coupling.", "The remaining notes are on the crystal's structure and ground state.", "r²SCAN+rVV10 puts Cu's and Ag's filled d levels too high, so such a compound's gap is typically 0.6 to 1.1 eV too narrow, and can close."], "structure": {"cell": {"a": 8.003, "b": 7.174, "c": 6.772}, "sites": [["Ag", "4b", 0.2545, 0.1692, 0], ["Hg", "2a", 0, 0.647, 0.0154], ["Sn", "2a", 0, 0.3323, 0.5142], ["S", "2a", 0, 0.3208, 0.158], ["S", "2a", 0, 0.6474, 0.6361], ["S", "4b", 0.243, 0.1636, 0.6296]], "relaxed_in": "r²SCAN+rVV10", "starting_structure": "a calculated one from the Materials Project", "slab": {"atoms": 48, "thickness_A": 21.5, "surface_cell": {"a": 6.77, "b": 8.0, "gamma": 90.0}}}, "values": {"surface_energy_J_per_m2": 0.31, "ionisation_energy_eV": 5.62, "electron_affinity_eV": 5.27, "ionisation_energy_hse06_eV": 6.03, "electron_affinity_hse06_eV": 5.0, "gap_at_face_eV": 0.35, "tensile_surface_stress_averaged_over_directions_N_per_m": 0.1, "outer_atoms_move_out_from_slab_middle_A": {"Ag": -0.59, "S": 0.15}}, "ground_state": {"method": "r²SCAN+rVV10", "program": "dft", "energy_above_hull_meV_per_atom": 17, "magnetic_order": "none"}, "run_times": {"this_property": ["The learned potential PET-OMat, first guess at the structure, which DFT may not use (16 atoms): 8 s on 4 vCPUs (Intel Xeon).", "The learned potential PET-OMat, screening and relaxations of candidate slabs, 3 runs (at most 128 atoms): from 52 s (1 face) to 9.4 min (14 faces) on 16 vCPUs, summing to 12 min.", "r²SCAN+rVV10 relaxation in a fixed cell, 4 runs (cell with vacuum): from 46 s (48 atoms, 12 k-points, 6 steps) to 1.8 min (64 atoms, 8 k-points, 7 steps) on 16 vCPUs, summing to 4.8 min.", "r²SCAN+rVV10 single point, 5 runs: from 23 s (16 atoms, 110 k-points) to 96 s (32 atoms, 20 k-points, cell with vacuum) on 4 vCPUs, summing to 4.1 min.", "r²SCAN+rVV10 single point, 3 runs (cell with vacuum): from 26 s (32 atoms, 15 k-points) to 49 s (64 atoms, 10 k-points) on 16 vCPUs (AMD EPYC), summing to 1.9 min.", "r²SCAN+rVV10 single point with band energies (48 atoms, 20 k-points, bands at 16 k-points, cell with vacuum): 76 s on 16 vCPUs (AMD EPYC).", "r²SCAN+rVV10 single point with band energies (16 atoms, 54 k-points, bands at 1 k-point): 23 s on 4 vCPUs (AMD EPYC).", "HSE06 single point, 2 runs: 35 s (16 atoms, 54 k-points) and 74 s (32 atoms, 6 k-points, cell with vacuum) on 16 vCPUs (AMD EPYC).", "Together these used 6.1 vCPU-hours.", "These runs were for 3 cuts of its faces together."]}}